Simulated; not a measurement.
{"formula": "Cd(CH4N2S)2(SCN)2", "space_group": "P-1", "property": "spin–orbit splittings at the band edges", "method": {"name": "r²SCAN with spin–orbit coupling", "program": "dft", "known_error": "In our tests on 11 semiconductors with no atom heavier than tellurium, r²SCAN's split-off energies were typically 5% under the measured ones (in Carrier and Wei, arXiv:cond-mat/0403409), while its gaps are usually too narrow, and its spin splittings have had only one test against measurement (Sakano et al., arXiv:1205.3005)."}, "notes": ["The bands, and so the gap, were made self-consistent with spin–orbit coupling, with no atom moved.", "The crystal has an inversion, which with time reversal keeps every level twofold, so no band's spins are split.", "Coordinates of k are in the reciprocal axes of the conventional cell.", "The remaining notes are on the crystal's structure and ground state.", "The gap in r²SCAN+rVV10 is typically 20 to 30% too narrow, by our tests."], "structure": {"cell": {"a": 3.998, "b": 7.496, "c": 10.043, "alpha": 84.97, "beta": 80.49, "gamma": 77.17}, "sites": [["Cd", "1a", 0, 0, 0], ["C", "2i", 0.1022, 0.8257, 0.3099], ["C", "2i", 0.2326, 0.3107, 0.1927], ["N", "2i", 0.0348, 0.0872, 0.7773], ["N", "2i", 0.0279, 0.5462, 0.7868], ["N", "2i", 0.364, 0.216, 0.2959], ["H", "2i", 0.1279, 0.5029, 0.6929], ["H", "2i", 0.1229, 0.4707, 0.8665], ["H", "2i", 0.2489, 0.2432, 0.3921], ["H", "2i", 0.4409, 0.8965, 0.72], ["S", "2i", 0.2825, 0.7063, 0.431], ["S", "2i", 0.3946, 0.2527, 0.0272]], "relaxed_in": "r²SCAN+rVV10", "starting_structure": "a measured one from the Crystallography Open Database"}, "values": {"r²SCAN_gap_without_the_coupling_eV": 3.88, "r²SCAN_gap_with_the_coupling_eV": 3.88, "valence_top_at": "near k = (−0.01, 0.12, 0.01)", "conduction_bottom_at": "zone-boundary point k = (0.5, 0, 0.5)", "valence_spin_splitting_meV": 0, "valence_spin_splitting_coefficient_α_eV_Å": 0, "conduction_spin_splitting_meV": 0, "conduction_spin_splitting_coefficient_α_eV_Å": 0}, "ground_state": {"method": "r²SCAN+rVV10", "program": "dft", "energy_above_hull_meV_per_atom": 86, "magnetic_order": "none"}, "notes_on_the_results": {"notes": ["Without the coupling, neither edge is a threefold level that lies clear of the other bands, so no split-off energy is given."]}, "run_times": {"this_property": ["r²SCAN single point (23 atoms, 30 k-points): 12 s on 4 vCPUs (AMD EPYC).", "r²SCAN single point (23 atoms, 140 k-points): 12 s on 16 vCPUs (AMD EPYC).", "r²SCAN single point with band energies, 2 runs (23 atoms, 30 k-points): 9 s (bands at 76 k-points) and 11 s (bands at 155 k-points) on 16 vCPUs (AMD EPYC).", "r²SCAN+SOC single point with band energies (23 atoms, 30 k-points, with a search for the band edges over many further k-points): 20 s on 16 vCPUs (AMD EPYC).", "Together these used 15 vCPU-minutes."]}}